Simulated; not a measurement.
{"title": "SiCl₂ leaving (*Si)SiCl₃, on Si(100)-(2×1), with one Cl on each dimer atom (after 2 Cl₂)", "sort": "elimination of a divalent product", "process": "chemical etching, by neutral molecules or atoms in a vacuum, with no ions, light or solvent", "equation": "(*Si)SiCl₃ → *SiCl + SiCl₂(g)", "notation": "A star marks an atom that is bound to the rest of the solid, a dot a dangling bond, and (g) one molecule or atom in the gas.", "surface": "Si(100)-(2×1), with one Cl on each dimer atom. Ge took the place of one of the Si atoms that bind the reacting atom to the solid. The surface had already been through (*Ge)(*Si)(*SiCl)SiCl + Cl₂(g) → (*Ge)(*Si)SiCl₂ + *SiCl₂. Then came (*Ge)(*Si)SiCl₂ + Cl₂(g) → (*Si)SiCl₃ + *GeCl. Each earlier step gave the lowest such product that a search found, whatever its barrier.", "series": [{"series": "A surface atom hands back one end group and leaves with two (the surface: Si(100)-(2×1), with one Cl on each dimer atom; the site: 1; the atom's end groups: Cl₃; the atom's bonds to the solid: 1; the earlier steps: 2 × Cl₂; the group that moves: Cl)", "what_changes": "the atom's replaced neighbours", "here": "1 Ge"}, {"series": "A surface atom hands back one end group and leaves with two (the surface: Si(100)-(2×1), with one X on each dimer atom; the site: 1; the atom's end groups: X₃; the atom's bonds to the solid: 1; the earlier steps: 2 × X₂; the atom's replaced neighbours: 1 Ge; the group that moves: X)", "what_changes": "the halogen X", "here": "Cl"}], "method": {"slab": "The slab was cut from the bulk crystal, with 7 atomic layers and an H-capped back. The lowest 2 layers and their H are held. For this record DFT relaxed all but the 32 held atoms of the slab's 84 (GeSi₅₅H₁₆Cl₁₂), in a periodic cell of 10.87 by 10.87 Å at 90° (1.18 nm²) that is 27.5 Å high.", "dft": "Plane-wave PAW DFT, with a cutoff of 510 eV (around which the plane waves fade out), a 2×2 mesh of k-points shifted from Γ by 0.5 and 0.5 of a step, Gaussian smearing of 0.01 eV and a dipole correction. Each gas is one molecule in a box, at the same cutoff. Structures were converged on r²SCAN+rVV10's own forces, to 0.03 eV/Å unless a doubt says otherwise, by our optimiser, in which a learned potential only chooses the next point. Each energy is then a single point with a search for lower electronic states, magnetic ones included. The values in HSE06-D3(BJ), rev-vdW-DF2, RPBE and ωB97M-V are such single points on r²SCAN+rVV10's structures, and not those methods' own minima or saddles. RPBE has no dispersion term, so can put a state that dispersion binds, as it does a large adsorbed molecule, far too high.", "search": "Paths were searched with the potential PET-MAD (PET-MAD-S 1.6, learned from r²SCAN without spin), with D3(BJ) added. From 3 choices of reacting atoms it relaxed 111 poses with the bonds half made, tried to climb from 16 of them to saddles, and drove the bonds from 10 other starts, and found 3 paths, repeats included. One of the lowest paths was then tried in DFT. Each saddle has a negative curvature in DFT, and was followed down on both sides. A lower path, or another reaction altogether, may exist. Beside those counts, a second search from 29 new starts, with another learned potential, offered DFT no further path. The lowest product was also sought by a second search, from new starts.", "zero_point_terms": "They are harmonic, from the vibrations of 9 atoms at and around the reacting bonds, with all the others held.", "warnings": "The optimiser's points go through the program's interface for dynamics, which can warn of a trajectory's energy whenever the search jumps to an unrelated structure. A real change of electronic state at a given structure shows against its single point, and is then listed as a doubt."}, "known_errors": ["Against seven measured activation energies of eliminations from silanes, halodisilanes and germanes in the gas, r²SCAN+rVV10 with zero-point terms was off by 0.18 eV on average (8%), and missed our mark on the changes between like reactions (0.28 eV off, or about 100% of their mean size). On those molecules ωB97M-V (7%) and CCSD(T) (5%) met our marks. Taking SiF₂, SiCl₂, GeCl₂ or GeBr₂ out of a whole dimer on a perfect (100) terrace needed about twice the energy that their measured desorption temperatures imply (2.1 eV or 93% more, for an assumed prefactor of 10¹⁴ per second), which missed our mark, so a real face probably loses them by another route.", "In a random 44 steps with a whole barrier, a harder search from another seed moved that by a mean 0.04 eV (3%), and lowered no highest saddle by over 0.05 eV, but in two it found only a barrier 0.3 or 0.5 eV (5 or 48%) higher. Of eight with a partial or stray path, it lowered one by 1.05 eV (75% of those barriers' mean). Of 11 with no barrier, it gave a saddle in one. ", "Energies are electronic ones, extrapolated to no smearing, with no zero-point, thermal or entropy terms and no spin–orbit coupling. They hold for this slab and coverage, and the slab's size wasn't varied for this case.", "A surface that earlier steps prepared may not be in its lowest form. ", "The earlier steps leave the group in a pit, where its neighbours' new atoms can press on it, and its leaving relieves that strain. "], "doubts": ["Some of these results are doubtful; see the notes after them."], "reacting_bonds": {"mechanism_searched": "The reacting Si atom hands Cl to the Si atom below it, and leaves.", "site_and_mechanism": "directly", "bonds_to_form": ["Si41–Cl73"], "bonds_to_break": ["Si49–Cl73", "Si49–Si41"]}, "outcome": "One saddle was found on the path.", "values": [{"quantity": "barrier", "definition": "The energy of the saddle less that of the surface before the step.", "eV": {"r²SCAN+rVV10": 0.92, "HSE06-D3(BJ)": 0.91, "rev-vdW-DF2": 0.74, "RPBE": 0.66, "ωB97M-V": 0.96}, "agreement": "The slab's 4 methods with dispersion span 0.22 eV, or 24% of r²SCAN+rVV10's value.", "zero_point_term_to_add_eV": {"r²SCAN+rVV10": -0.03}}, {"quantity": "reverse barrier", "definition": "The energy of the saddle less that of the path's end.", "eV": {"r²SCAN+rVV10": 0.23, "HSE06-D3(BJ)": 0.24, "rev-vdW-DF2": 0.31, "RPBE": 0.65, "ωB97M-V": 0.26}, "agreement": "The slab's 4 methods with dispersion span 0.08 eV, or 35% of r²SCAN+rVV10's value.", "zero_point_term_to_add_eV": {"r²SCAN+rVV10": 0.01}}, {"quantity": "largest rise", "definition": "Each method's own largest rise from one state to a later one, between the reactants and the products, among the states that it calculated. In r²SCAN+rVV10 it's from the surface before the step to the products apart.", "eV": {"HSE06-D3(BJ)": 1.08, "rev-vdW-DF2": 0.74, "RPBE": 0.66, "ωB97M-V": 0.96}, "zero_point_term_to_add_eV": {"r²SCAN+rVV10": -0.07}}, {"quantity": "reaction energy", "definition": "The energy of the products apart less that of the surface before the step. It's negative where the step releases energy. The surface after is the lowest of 2 relaxed forms.", "eV": {"HSE06-D3(BJ)": 1.08, "rev-vdW-DF2": 0.65, "RPBE": -0.7, "ωB97M-V": 0.89}, "zero_point_term_to_add_eV": {"r²SCAN+rVV10": -0.07}}, {"quantity": "reaction energy to the lowest product found", "definition": "The same equation's energy, to the lowest product of a separate search over sites and conformers, which a learned potential proposed and DFT relaxed. No path to that product was calculated. This case's series take this value. Its route or site: directly. In it Si41 is bonded to Cl81, Si50, Si37 and Si34; Cl81 is bonded to Si41.", "eV": {"r²SCAN+rVV10": 0.8, "rev-vdW-DF2": 0.53, "RPBE": -0.84, "ωB97M-V": 0.75}}, {"quantity": "reaction energy before anything leaves", "definition": "The energy of the path's end less that of the surface before the step.", "eV": {"r²SCAN+rVV10": 0.69, "HSE06-D3(BJ)": 0.67, "rev-vdW-DF2": 0.43, "RPBE": 0.01, "ωB97M-V": 0.69}, "agreement": "The slab's 4 methods with dispersion agree on the sign, and span 0.26 eV, or 38% of r²SCAN+rVV10's value.", "zero_point_term_to_add_eV": {"r²SCAN+rVV10": -0.04}}, {"quantity": "desorption energy of what leaves", "definition": "The energy of the products apart less that of the path's end. It includes the surface's relaxation afterwards, and no barrier to it was searched for.", "eV": {"r²SCAN+rVV10": 0.24, "HSE06-D3(BJ)": 0.41, "rev-vdW-DF2": 0.22, "RPBE": -0.72, "ωB97M-V": 0.2}, "agreement": "The slab's 4 methods with dispersion agree on the sign, and span 0.21 eV, or 87% of r²SCAN+rVV10's value. RPBE, without dispersion, has the opposite sign to r²SCAN+rVV10.", "zero_point_term_to_add_eV": {"r²SCAN+rVV10": -0.03}}], "rate_constants": {"about": "log₁₀ of rates in s⁻¹ over one saddle at one site, by harmonic transition-state theory. Each takes its method's energies, and r²SCAN+rVV10's quantum vibrations of the atoms that the zero-point terms cover, with those under 50 cm⁻¹ raised to that. The spread is that of the methods with dispersion. It isn't the whole error, since tunnelling, other paths, anharmonic motion and the other atoms' entropy are left out. None is given where a barrier is too low for the theory, or from a molecule that the method binds by under 3kT. They haven't been checked against measurements, and aren't rates of growth or etching.", "tables": [{"of": "From the surface before the step over the saddle.", "rates": [{"celsius": 25, "log10_per_second": {"r²SCAN+rVV10": -2.4, "HSE06-D3(BJ)": -2.3, "rev-vdW-DF2": 0.8, "RPBE": 2.0, "ωB97M-V": -3.0}, "spread_in_decades": 3.8}, {"celsius": 250, "log10_per_second": {"r²SCAN+rVV10": 4.3, "HSE06-D3(BJ)": 4.3, "rev-vdW-DF2": 6.0, "RPBE": 6.7, "ωB97M-V": 3.9}, "spread_in_decades": 2.1}, {"celsius": 600, "log10_per_second": {"r²SCAN+rVV10": 7.8, "HSE06-D3(BJ)": 7.8, "rev-vdW-DF2": 8.9, "RPBE": 9.3, "ωB97M-V": 7.6}, "spread_in_decades": 1.3}]}, {"of": "Backwards from the path's end over the saddle.", "rates": [{"celsius": 25, "log10_per_second": {"r²SCAN+rVV10": 7.4, "HSE06-D3(BJ)": 7.2, "rev-vdW-DF2": 6.1, "RPBE": null, "ωB97M-V": 6.8}, "spread_in_decades": 1.3}, {"celsius": 250, "log10_per_second": {"r²SCAN+rVV10": 9.1, "HSE06-D3(BJ)": 9.0, "rev-vdW-DF2": 8.3, "RPBE": null, "ωB97M-V": 8.8}, "spread_in_decades": 0.8}, {"celsius": 600, "log10_per_second": {"r²SCAN+rVV10": null, "HSE06-D3(BJ)": 9.9, "rev-vdW-DF2": null, "RPBE": null, "ωB97M-V": null}}]}]}, "states": {"about": "All of these are r²SCAN+rVV10's, unless a key names another method. An atom's number is its place in the cell, and a bonded neighbour is any atom within about 1.3 times the sum of the covalent radii, which at a saddle can be a mere contact. Energies count from the surface before the step, with any arriving gas far away. An imaginary wavenumber is from DFT's curvature along a direction that the optimiser's model gave, so its size is a lower limit. Bader's charges are left out where their basins were doubtful, and on a slab with covalent bonds between like atoms, where their signs can mislead. Löwdin's are on another scale, and are too positive by the electrons that their orbitals miss, as their mean shows. A slab's gap and edges are those of the whole thin slab at its k-points, surface states and underside included, so they aren't the material's own. Those points omit Γ, so they can overstate even the slab's gap, and serve only to compare states. Where a molecule has no bound empty level, its LUMO is a state of its box. The dipole is the whole cell's, and is positive where its positive end is on top.", "in_order": [{"state": "the surface before the step", "is": "a minimum", "energy_eV": 0.0, "lengths_Å": {"Si41–Cl73": 3.17, "Si49–Cl73": 2.07, "Si49–Si41": 2.48}, "bonded_neighbours_Å": {"Si41": "Si50 2.38, Si37 2.42, Si34 2.45, Si49 2.48", "Si49": "Cl73 2.07, Cl83 2.08, Cl81 2.08, Si41 2.48", "Cl73": "Si49 2.07"}, "loewdin_charges_e": {"Si41": 0.02, "Si49": 0.85, "Cl73": -0.21, "mean of all atoms": 0.04}, "gap_eV": {"r²SCAN+rVV10": 1.64, "HSE06-D3(BJ)": 2.09}, "band_edges_from_the_vacuum_eV": {"r²SCAN+rVV10": {"highest_filled": -6.39, "lowest_empty": -4.75}, "HSE06-D3(BJ)": {"highest_filled": -6.71, "lowest_empty": -4.62}}, "dipole_e_Å": -0.76}, {"state": "the path's start", "is": "a minimum", "energy_eV": 0.0, "lengths_Å": {"Si41–Cl73": 3.18, "Si49–Cl73": 2.07, "Si49–Si41": 2.48}}, {"state": "the saddle", "is": "a saddle", "energy_eV": 0.92, "lengths_Å": {"Si41–Cl73": 2.21, "Si49–Cl73": 3.08, "Si49–Si41": 2.83}, "angles_deg": {"Si49–Cl73–Si41": 62, "Si49–Si41–Cl73": 74}, "imaginary_wavenumber_per_cm": 60, "bonded_neighbours_Å": {"Si41": "Cl73 2.21, Si50 2.33, Si34 2.47, Si37 2.52, Si49 2.83", "Si49": "Cl83 2.06, Cl81 2.07, Cl82 2.39, Si41 2.83", "Cl73": "Si41 2.21"}, "loewdin_charges_e": {"Si41": 0.33, "Si49": 0.64, "Cl73": -0.26, "mean of all atoms": 0.04}, "gap_eV": {"r²SCAN+rVV10": 1.52, "HSE06-D3(BJ)": 1.94}, "dipole_e_Å": -0.62}, {"state": "the path's end", "is": "a minimum", "energy_eV": 0.69, "lengths_Å": {"Si41–Cl73": 2.21, "Si49–Cl73": 3.5, "Si49–Si41": 3.8}, "bonded_neighbours_Å": {"Si41": "Cl73 2.21, Cl84 2.46, Si34 2.38, Si50 2.38, Si37 2.50", "Si49": "Cl81 2.08, Cl83 2.09, Cl82 2.71", "Cl73": "Si41 2.21"}, "loewdin_charges_e": {"Si41": 0.41, "Si49": 0.51, "Cl73": -0.26, "mean of all atoms": 0.04}, "gap_eV": {"r²SCAN+rVV10": 1.35, "HSE06-D3(BJ)": 1.78}, "dipole_e_Å": -0.81, "other_bonds_since_the_reactants": "Si41–Cl84 formed"}, {"state": "the surface after the step", "is": "a minimum", "lengths_Å": {"Si41–Cl73": 2.17}, "bonded_neighbours_Å": {"Si41": "Cl73 2.17, Cl84 2.71, Si50 2.37, Si34 2.37, Si37 2.50", "Cl73": "Si41 2.17"}, "loewdin_charges_e": {"Si41": 0.39, "Cl73": -0.23, "mean of all atoms": 0.04}, "gap_eV": {"r²SCAN+rVV10": 1.46, "HSE06-D3(BJ)": 1.9}, "band_edges_from_the_vacuum_eV": {"r²SCAN+rVV10": {"highest_filled": -6.19, "lowest_empty": -4.73}, "HSE06-D3(BJ)": {"highest_filled": -6.51, "lowest_empty": -4.61}}, "dipole_e_Å": -0.68, "other_bonds_since_the_reactants": "Si41–Cl84 formed"}, {"state": "the leaving gas", "is": "a molecule of SiCl₂", "bonded_neighbours_Å": {"Si49": "Cl83 2.08, Cl81 2.08"}, "loewdin_charges_e": {"Si49": 0.6, "mean of all atoms": 0.06}, "homo_lumo_gap_eV": {"r²SCAN+rVV10": 3.3, "HSE06-D3(BJ)": 4.12}}]}, "structures": {"about": "Positions in Å of the reacting groups and the atoms that hold them, with the vacuum along +z. The minima and saddles are r²SCAN+rVV10's. The slab is periodic in its plane, so two bonded atoms may be printed a cell apart.", "the path's start": "Si34 2.79 8.08 12.63; Si37 5.38 5.47 12.45; Si41 4.23 6.79 14.13; Si49 3.54 6.26 16.45; Si50 6.22 7.76 15.00; Cl73 3.12 8.27 16.71; Cl81 5.35 5.74 17.34; Cl82 3.59 3.55 15.83; Cl83 2.28 5.49 17.91; Cl84 1.29 5.67 14.98", "the saddle": "Si34 2.82 8.12 12.51; Si37 5.30 5.47 12.52; Si41 4.22 7.00 14.21; Si49 4.43 5.65 16.69; Si50 6.29 7.68 15.03; Cl73 3.22 8.30 15.70; Cl81 5.92 4.91 17.92; Cl82 3.72 3.44 16.14; Cl83 2.90 5.98 18.03; Cl84 1.90 5.66 14.80", "the path's end": "Si34 2.76 8.21 12.42; Si37 5.28 5.50 12.44; Si41 4.12 7.08 14.00; Si49 4.91 5.68 17.44; Si50 6.16 7.63 15.08; Cl73 3.16 8.15 15.67; Cl81 5.98 4.96 19.07; Cl82 4.02 3.26 16.59; Cl83 3.07 6.06 18.35; Cl84 2.48 5.42 14.77"}, "notes_on_the_results": {"doubts": ["The layer is crowded, with a Cl of the reacting atom 3.07 Å from another atom's, and the energies include that strain or its relief."]}, "run_times": ["r²SCAN+rVV10 relaxation, with the learned potential PET-MAD choosing the steps, 12 runs (80 to 84 atoms): 36 to 146 s each on 16 vCPUs (AMD EPYC, Intel Xeon).", "r²SCAN+rVV10 single point, with a search for lower electronic states, 15 runs (80 to 84 atoms): 65 to 198 s each on 16 vCPUs (AMD EPYC, Intel Xeon).", "search for the lowest product with the learned potential PET-MAD and D3(BJ), 3 runs (82 to 84 atoms): 125 to 434 s each on 16 vCPUs (AMD EPYC, Intel Xeon).", "r²SCAN+rVV10 relaxation of a molecule in the DFT code, with the learned potential PET-MAD choosing the steps, 2 runs (2 to 3 atoms): 10 to 30 s each on 8 vCPUs (AMD EPYC).", "r²SCAN+rVV10 single point of a molecule in the DFT code, with a search for lower electronic states, 2 runs (2 to 3 atoms): 13 to 37 s each on 8 vCPUs (AMD EPYC).", "relaxations with the learned potential PET-MAD and D3(BJ) (84 atoms): 232 s on 8 vCPUs (AMD EPYC).", "search for the step's paths with the learned potential PET-MAD and D3(BJ) (84 atoms): 2,655 s on 16 vCPUs (AMD EPYC).", "starts for a second search with the learned potential PET-MAD and D3(BJ) (84 atoms): 362 s on 8 vCPUs (AMD EPYC).", "searches for saddles and their ends with a learned potential, and not DFT (84 atoms): 48 s on one shared H100.", "r²SCAN+rVV10 search for saddles and their ends in the DFT code, with the learned potential PET-MAD choosing the steps (84 atoms): 313 s on 16 vCPUs (AMD EPYC).", "first guesses at the step's saddles with the learned potential PET-MAD and D3(BJ) (84 atoms): 176 s on 16 vCPUs (Intel Xeon).", "relaxations with a learned potential, and not DFT (81 atoms): 10 s on one shared H100.", "checks of the proposed structures with the learned potential PET-MAD and D3(BJ) (84 atoms): 24 s on 8 vCPUs (AMD EPYC).", "rev-vdW-DF2 single point, with a search for lower electronic states, 2 runs (81 to 84 atoms): 77 to 89 s each on 16 vCPUs (AMD EPYC, Intel Xeon).", "RPBE single point, with a search for lower electronic states, 2 runs (81 to 84 atoms): 29 to 37 s each on 16 vCPUs (AMD EPYC).", "HSE06-D3(BJ) single point, with a search for lower electronic states, 2 runs (81 to 84 atoms): 14 to 18 s each on one H200.", "ωB97M-V single point, with a search for lower electronic states, 2 runs (81 to 84 atoms): 34 s each on one H200.", "rev-vdW-DF2 single point of a molecule in the DFT code, with a search for lower electronic states (3 atoms): 27 s on 8 vCPUs (AMD EPYC).", "RPBE single point of a molecule in the DFT code, with a search for lower electronic states (3 atoms): 6 s on 8 vCPUs (AMD EPYC).", "HSE06-D3(BJ) single point of a molecule in the DFT code, with a search for lower electronic states (3 atoms): 12 s on 8 vCPUs (AMD EPYC).", "ωB97M-V single point of a molecule in the DFT code, with a search for lower electronic states (3 atoms): 22 s on 8 vCPUs (AMD EPYC).", "rev-vdW-DF2 single points on 3 structures in the DFT code, with a search for lower electronic states (84 atoms): 173 s on 16 vCPUs (AMD EPYC).", "RPBE single points on 3 structures in the DFT code, with a search for lower electronic states (84 atoms): 141 s on 16 vCPUs (AMD EPYC).", "HSE06-D3(BJ) single points on 3 structures in the DFT code, with a search for lower electronic states (84 atoms): 38 s on one H200.", "ωB97M-V single points on 3 structures in the DFT code, with a search for lower electronic states (84 atoms): 114 s on one H100.", "r²SCAN+rVV10 force constants by finite differences in the DFT code, 4 runs (81 to 84 atoms): 589 to 886 s each on 16 vCPUs (AMD EPYC 9755).", "r²SCAN+rVV10 force constants by finite differences in the DFT code (3 atoms): 69 s on 8 vCPUs (AMD EPYC)."]}